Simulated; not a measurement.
{"formula": "Fe3Pd4Cu2", "space_group": "C2/m", "property": "Bader charges", "method": {"name": "r²SCAN, with Bader's analysis of the density", "program": "our DFT code", "known_error": "In our tests on over 100 crystals, our DFT code's and VASP's mean charges of an element differed by 0.01 e in the median, and by about 0.3 e at most, in perchlorates, where our DFT code's match a calculation with all the electrons."}, "notes": ["A Bader charge is not an oxidation state: in a salt it's usually smaller, and in an alloy it also counts how the atoms share the space.", "Our own script averages the atoms' charges, and gives any maximum of the density on a bond between two like atoms of a non-metal or metalloid to those atoms.", "Electrons between the atoms, as in an electride, count as an atom's unless the density has a maximum there.", "The remaining notes are on the crystal's structure and ground state.", "r²SCAN puts the magnetic metals Cr, Fe and Co too low in energy beside many of their compounds, so one that has been made can seem unstable, most of all where that element is among its competing phases.", "r²SCAN can give a metal moments that are too large, or that the real one lacks, and can choose the wrong order."], "caution": "The crystal's structure or ground state is in some doubt; see the notes after the results.", "structure": {"cell": {"a": 13.736, "b": 2.71, "c": 8.059, "beta": 126.33}, "sites": [["Fe", "2a", 0, 0, 0], ["Fe", "4i", 0.3371, 0, 0.3404], ["Pd", "4i", 0.0082, 0, 0.68], ["Pd", "4i", 0.332, 0, 0.6797], ["Cu", "4i", 0.3245, 0, 0.9931]], "relaxed_in": "r²SCAN", "starting_structure": "a calculated one from the Alexandria database"}, "values": {"mean_charges_e": {"Fe": 0.64, "Pd": -0.46, "Cu": -0.04}, "mean_basin_volumes_Å3": {"Fe": 11.0, "Pd": 15.8, "Cu": 12.2}}, "ground_state": {"method": "r²SCAN", "program": "our DFT code", "energy_above_hull_meV_per_atom": 63, "magnetic_order": "ferromagnetic"}, "notes_on_the_results": {"notes": ["The remaining notes are on the crystal's structure and ground state.", "The crystal's relaxation moved far from the starting structure."]}, "run_times": {"this_property": ["Our DFT code, r²SCAN single point with Bader charges (9 atoms, 800 k-points, spin-polarised): 77 s on 16 vCPUs (AMD EPYC)."]}}